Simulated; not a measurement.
{"formula": "MgZr5Ir6", "space_group": "Immm", "property": "Bader charges", "method": {"name": "r²SCAN, with Bader's analysis of the density", "program": "our DFT code", "known_error": "In our tests on over 100 crystals, our DFT code's and VASP's mean charges of an element differed by 0.01 e in the median, and by about 0.3 e at most, in perchlorates, where our DFT code's match a calculation with all the electrons."}, "notes": ["Sites are numbered by element in the order of the structure's list, and are given only where an element's atoms differ by 0.05 e or more.", "A Bader charge is not an oxidation state: in a salt it's usually smaller, and in an alloy it also counts how the atoms share the space.", "Our own script averages the atoms' charges, and gives any maximum of the density on a bond between two like atoms of a non-metal or metalloid to those atoms.", "Electrons between the atoms, as in an electride, count as an atom's unless the density has a maximum there.", "The values leave out spin–orbit coupling."], "values": {"mean_charges_e": {"Mg": 1.61, "Zr": 1.72, "Ir": -1.7}, "charges_of_unlike_sites_e": {"Zr1": 1.65, "Zr2": 1.72, "Zr3": 1.75, "Ir1": -1.75, "Ir2": -1.67}, "mean_basin_volumes_Å3": {"Mg": 5.1, "Zr": 12.4, "Ir": 23.3}}, "structure": {"cell": {"a": 4.401, "b": 7.13, "c": 13.203}, "sites": [["Mg", "2a", 0, 0, 0], ["Zr", "2d", 0.5, 0, 0.5], ["Zr", "4i", 0, 0, 0.3372], ["Zr", "4j", 0.5, 0, 0.1634], ["Ir", "4h", 0, 0.2569, 0.5], ["Ir", "8l", 0, 0.2445, 0.1678]], "relaxed_in": "r²SCAN", "starting_structure": "a calculated one from the Alexandria database"}, "ground_state": {"method": "r²SCAN", "program": "our DFT code", "energy_above_hull_meV_per_atom": 72, "magnetic_order": "none"}, "run_times": {"this_property": ["Our DFT code, r²SCAN single point with Bader charges (12 atoms, 480 k-points): 15 s on 16 vCPUs (AMD EPYC)."]}}